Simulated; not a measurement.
{"formula": "La2Ni2In", "space_group": "P4/mbm", "property": "optical response and colour of a metal", "method": {"name": "r²SCAN", "program": "dft", "known_error": "In our tests on 21 metals, its reflectance near 633 nm missed the measured one by 4 percentage points in the median, but by 19 to 28 in copper, TiN and AuAl₂, and in an earlier test by 38 in VN."}, "notes": ["The spectrum is that of independent particles, without local fields or spin–orbit coupling. The free electrons' damping isn't calculated, but taken as 0.1 eV. The transitions between bands are smeared by 0.1 eV, and their lifetimes, which would smooth peaks and dips, are left out.", "A reflectance is a flat surface's at normal incidence, and the colour is that of its mirror reflection in daylight. They and ε are means over polarisations. The film is free-standing and has that mean ε, and the sunlight is AM1.5G. The sphere is far smaller than the wavelength, and a value for a range is a mean over photon energy.", "r²SCAN misplaces the f levels of La, so the transitions from or to them are unreliable.", "The lowest plasmon is taken as the first energy at which ε₁ rises through zero with an ε₂ under 2, or under 5 if that zero is sharp. The strongest peak of energy loss can lie far higher. Over 8 eV ε₁ often grazes zero, so the plasmon can be many eV wide, and another zero could have counted. Its energy hasn't been tested against measurement.", "The remaining notes are on the crystal's structure and ground state.", "A real form can lie above another if it is made at high pressure or temperature. DFT can also misrank two forms, as r²SCAN puts rutile above anatase, and hcp Co above bcc."], "values": {"unscreened_plasma_energy_of_free_electrons_eV": 3.61, "least_unscreened_plasma_energy_over_polarisations_eV": 3.35, "polarisation_of_plasmon_and_onset": "along c", "lowest_plasmon_eV": 12.28, "interband_onset_eV": null, "reflectance_percent": {"450 nm": 56, "550 nm": 57, "633 nm": 57, "650 nm": 58}, "permittivity_at_633_nm": {"ε1": -2.8, "ε2": 19}, "interband_ε2": {"0.5 eV": 84, "0.75 eV": 55, "1 eV": 32, "1.25 eV": 26, "1.5 eV": 26, "2 eV": 19, "3 eV": 12, "5 eV": 7.1}, "plasmonic_quality_−ε1/ε2_at_633_nm": 0.14, "colour_CIELAB": {"L*": 80, "a*": 0, "b*": 1, "C*": 1}, "sunlight_absorbed_by_an_opaque_piece_percent": 39, "daylight_through_a_10_nm_film_percent": 24, "width_of_hyperbolic_range_eV": 0.0, "absorption_of_a_small_sphere_in_water_um2_per_um3": {"400 to 700 nm": 17, "700 to 1350 nm": 5.3}, "mean_interband_ε2_from_800_to_2500_nm": 41}, "structure": {"cell": {"a": 7.615, "c": 3.889}, "sites": [["La", "4g", 0.1779, 0.6779, 0], ["Ni", "4h", 0.3834, 0.8834, 0.5], ["In", "2b", 0, 0, 0.5]], "relaxed_in": "r²SCAN", "starting_structure": "a calculated one from the Materials Project"}, "ground_state": {"method": "r²SCAN", "program": "dft", "energy_above_hull_meV_per_atom": 16, "magnetic_order": "none"}, "notes_on_the_results": {"notes": ["The free electrons' plasma energy is 3.61 eV (3.4 across c and 4.1 along c). The plasmon is given for light polarised along c, where the crystal conducts best. That polarisation's ε₁ first rises through zero at 1.17 eV, but with an ε₂ of 22 that is too damped to count as a plasmon. The lowest zero that is sharp, or has little loss, is the plasmon at 12.28 eV.", "For light polarised along c, the ε₂ of the transitions between bands is already over 1 at 0.3 eV, the lowest energy that is looked at, so no onset is given. A clear window, in which it stays under 1 just above the plasmon, is looked for only where the plasmon lies under 5 eV.", "At 633 nm, by axis, ε is −5.8 + 17i across c and 3.3 + 24i along c. Depending on the polarisation, it reflects 59% across c and 55% along c, a contrast of 4 points.", "The absorption of a small sphere of it in water has no strong, clear peak between 0.5 and 5 eV, but rises to 77 μm² per μm³ by 5 eV. The sphere's plasmon needs ε₁ near −3.5 and a small ε₂.", "From 1.18 eV to 2.11 eV, ε₁ is negative for one polarisation and positive for another. But to count as hyperbolic it has to be larger in size than ε₂ in both, and no such range is 0.05 eV wide. Within that stretch it comes nearest at 1.28 eV, where ε is −5.7 + 28i across c and 3.7 + 25i along c.", "The remaining notes are on the crystal's structure and ground state.", "The crystal's relaxation began in space group Pbam with 10 atoms in the primitive cell, and ended within 0.03 Å of the higher symmetry of space group P4/mbm.", "The crystal lies 16 meV per atom above another structure of this formula, one built by analogy with a form of Sm₂Ni₂In, in space group Cmmm."]}, "run_times": {"this_property": ["r²SCAN single point with independent-particle optics (10 atoms, 256 k-points, 132 empty bands): 32 min on 4 vCPUs (AMD EPYC)."]}}